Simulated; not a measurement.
{"material": "amorphous B₀.₆Si₀.₄O₁.₇ on GaN", "family": "amorphous insulators on GaN and silicon carbide", "design": {"channel": "GaN", "host": "B", "guest": "Si", "share": 0.4, "nitrogen": 0}, "what": "one periodic stack of amorphous B₀.₆Si₀.₄O₁.₇ and GaN(0001), with two interfaces", "formula": "Ga120B30H18N120O94Si20", "method": "Quenched from the melt with the learned potential PET-MAD, and partly relaxed in r²SCAN with the channel's inner planes held. The barriers use this stack's line-up, HSE06 edges for the channel, and dielectric-dependent PBE0 edges for the vibrating glass. The channel is two mirrored halves, whose backs are capped with hydrogen and face each other across a gap.", "check_against_measurements": {"summary": "Barriers for holes were compared with 18 photoemission values from three groups, mostly of simple oxides on GaN. A change of insulator within one group's values was 0.63 eV off, against 1.03 eV for predicting no change, but among the metal oxides alone it was hardly better than predicting no change. Barriers for electrons failed the same check (1.6 eV off, no better than no change), and oxynitrides, the interface's own dipole and the other properties are unchecked.", "properties": {"barrier for holes": {"bar": "missed, with an error in a change of 0.63 eV, where 0.5 was allowed and predicting no change gives 1.03", "least_change_taken_as_resolved": "0.65 eV"}}, "failed": {"barrier for electrons": "an error in a change of 1.63 eV, against a bar of 0.50 and 1.60 for predicting no change"}}, "known_limit": "Against 12 measured cases on GaN and SiC, ten of this method's conduction edges were within about 0.8 eV, as often high as low. MgO's was about 3 eV too low, and that of an oxide of Al and Ti 1.5 eV too high. So a change in the barrier for electrons between insulators was no better than predicting none.", "caveats": ["By our own rule, a cell is partly crystallised if its cations' strongest Bragg peak is over half a perfect crystal's. Glassy ones have 0.15 to 0.4 of it, and some lie between.", "The hybrid's gaps of these glasses can miss those of real films by about 2 eV either way. Silica's is 9.9 eV against a measured 8.9 (Afanas'ev and Stesmans, 2000), and MgO's barriers on GaN are 2.3 eV for holes and 0.1 for electrons, against a measured 1.2 and 2.8 (Supardan and colleagues, 2019)."], "quench_ps": 13.8, "partly_crystallised": false, "strongest_bragg_peak_of_the_cations": 0.161, "barriers_ev": {"electrons": 4.032, "holes": 3.302}, "r2scan_gap_at_one_k_point_ev": 2.423, "largest_force_left_ev_angstrom": 0.072, "structure_from_learned_potential": {"lattice_angstrom": [[9.567, 5.524, 0.0], [-9.567, 5.524, 0.0], [0.0, 0.0, 48.475]], "sites_fractional": [["Ga", 0.0017, 0.5006, 0.5773], ["Ga", 0.1638, 0.838, 0.581], ["Ga", 0.0135, 0.0117, 0.582], ["Ga", 0.1539, 0.3265, 0.5788], ["Ga", 0.3266, 0.6695, 0.573], ["Ga", 0.3296, 0.165, 0.5729], ["Ga", 0.4963, 0.4992, 0.5786], ["Ga", 0.6685, 0.8338, 0.5791], ["Ga", 0.4997, 0.0048, 0.5781], ["Ga", 0.6692, 0.3348, 0.5792], ["Ga", 0.8327, 0.675, 0.5789], ["Ga", 0.8369, 0.1672, 0.5812], ["N", 0.1629, 0.6694, 0.5636], ["N", 0.3316, 0.9993, 0.5654], ["N", 0.1701, 0.1721, 0.5634], ["N", 0.326, 0.4986, 0.567], ["N", 0.4995, 0.8341, 0.5656], ["N", 0.4993, 0.3332, 0.5657], ["N", 0.66, 0.6654, 0.5653], ["N", 0.8368, 0.9982, 0.5674], ["N", 0.6683, 0.169, 0.5653], ["N", 0.8345, 0.5065, 0.5667], ["N", 0.0007, 0.8373, 0.5658], ["N", 0.993, 0.3307, 0.5638], ["Ga", 0.1647, 0.6669, 0.5242], ["Ga", 0.3326, 0.998, 0.5248], ["Ga", 0.1652, 0.1665, 0.5241], ["Ga", 0.3318, 0.4982, 0.5253], ["Ga", 0.5015, 0.8345, 0.5248], ["Ga", 0.5013, 0.3339, 0.5249], ["Ga", 0.6664, 0.6672, 0.5252], ["Ga", 0.835, 0.0007, 0.5265], ["Ga", 0.6682, 0.1677, 0.5256], ["Ga", 0.8338, 0.5013, 0.5258], ["Ga", 0.0005, 0.8343, 0.526], ["Ga", 0.9983, 0.3321, 0.5248], ["N", 0.0, 0.5, 0.512], ["N", 0.1667, 0.8333, 0.512], ["N", 0.0, 0.0, 0.512], ["N", 0.1667, 0.3333, 0.512], ["N", 0.3333, 0.6667, 0.512], ["N", 0.3333, 0.1667, 0.512], ["N", 0.5, 0.5, 0.512], ["N", 0.6667, 0.8333, 0.512], ["N", 0.5, 0.0, 0.512], ["N", 0.6667, 0.3333, 0.512], ["N", 0.8333, 0.6667, 0.512], ["N", 0.8333, 0.1667, 0.512], ["Ga", 0.0, 0.5, 0.4717], ["Ga", 0.1667, 0.8333, 0.4717], ["Ga", 0.0, 0.0, 0.4717], ["Ga", 0.1667, 0.3333, 0.4717], ["Ga", 0.3333, 0.6667, 0.4717], ["Ga", 0.3333, 0.1667, 0.4717], ["Ga", 0.5, 0.5, 0.4717], ["Ga", 0.6667, 0.8333, 0.4717], ["Ga", 0.5, 0.0, 0.4717], ["Ga", 0.6667, 0.3333, 0.4717], ["Ga", 0.8333, 0.6667, 0.4717], ["Ga", 0.8333, 0.1667, 0.4717], ["N", 0.1667, 0.6667, 0.4584], ["N", 0.3333, 1.0, 0.4584], ["N", 0.1667, 0.1667, 0.4584], ["N", 0.3333, 0.5, 0.4584], ["N", 0.5, 0.8333, 0.4584], ["N", 0.5, 0.3333, 0.4584], ["N", 0.6667, 0.6667, 0.4584], ["N", 0.8333, 1.0, 0.4584], ["N", 0.6667, 0.1667, 0.4584], ["N", 0.8333, 0.5, 0.4584], ["N", 0.0, 0.8333, 0.4584], ["N", 1.0, 0.3333, 0.4584], ["Ga", 0.1667, 0.6667, 0.4181], ["Ga", 0.3333, 1.0, 0.4181], ["Ga", 0.1667, 0.1667, 0.4181], ["Ga", 0.3333, 0.5, 0.4181], ["Ga", 0.5, 0.8333, 0.4181], ["Ga", 0.5, 0.3333, 0.4181], ["Ga", 0.6667, 0.6667, 0.4181], ["Ga", 0.8333, 1.0, 0.4181], ["Ga", 0.6667, 0.1667, 0.4181], ["Ga", 0.8333, 0.5, 0.4181], ["Ga", 0.0, 0.8333, 0.4181], ["Ga", 1.0, 0.3333, 0.4181], ["N", 0.0, 0.5, 0.4049], ["N", 0.1667, 0.8333, 0.4049], ["N", 0.0, 0.0, 0.4049], ["N", 0.1667, 0.3333, 0.4049], ["N", 0.3333, 0.6667, 0.4049], ["N", 0.3333, 0.1667, 0.4049], ["N", 0.5, 0.5, 0.4049], ["N", 0.6667, 0.8333, 0.4049], ["N", 0.5, 0.0, 0.4049], ["N", 0.6667, 0.3333, 0.4049], ["N", 0.8333, 0.6667, 0.4049], ["N", 0.8333, 0.1667, 0.4049], ["Ga", 0.0, 0.5, 0.3645], ["Ga", 0.1667, 0.8333, 0.3645], ["Ga", 0.0, 0.0, 0.3645], ["Ga", 0.1667, 0.3333, 0.3645], ["Ga", 0.3333, 0.6667, 0.3645], ["Ga", 0.3333, 0.1667, 0.3645], ["Ga", 0.5, 0.5, 0.3645], ["Ga", 0.6667, 0.8333, 0.3645], ["Ga", 0.5, 0.0, 0.3645], ["Ga", 0.6667, 0.3333, 0.3645], ["Ga", 0.8333, 0.6667, 0.3645], ["Ga", 0.8333, 0.1667, 0.3645], ["N", 0.1667, 0.6667, 0.3513], ["N", 0.3333, 1.0, 0.3513], ["N", 0.1667, 0.1667, 0.3513], ["N", 0.3333, 0.5, 0.3513], ["N", 0.5, 0.8333, 0.3513], ["N", 0.5, 0.3333, 0.3513], ["N", 0.6667, 0.6667, 0.3513], ["N", 0.8333, 1.0, 0.3513], ["N", 0.6667, 0.1667, 0.3513], ["N", 0.8333, 0.5, 0.3513], ["N", 0.0, 0.8333, 0.3513], ["N", 1.0, 0.3333, 0.3513], ["H", 0.3333, 1.0, 0.3303], ["H", 0.1667, 0.1667, 0.3303], ["H", 0.3333, 0.5, 0.3303], ["H", 0.5, 0.8333, 0.3303], ["H", 0.6667, 0.6667, 0.3303], ["H", 0.6667, 0.1667, 0.3303], ["H", 0.8333, 0.5, 0.3303], ["H", 0.0, 0.8333, 0.3303], ["H", 1.0, 0.3333, 0.3303], ["Ga", 0.0006, 0.4939, 0.0005], ["Ga", 0.1701, 0.8296, 0.0014], ["Ga", 0.0067, 0.9948, 0.9963], ["Ga", 0.1685, 0.3313, 0.0028], ["Ga", 0.332, 0.6645, 0.0035], ["Ga", 0.342, 0.1705, 0.9954], ["Ga", 0.4905, 0.4952, 0.9993], ["Ga", 0.668, 0.8277, 0.9983], ["Ga", 0.5023, 0.9989, 0.0063], ["Ga", 0.6654, 0.3283, 0.9993], ["Ga", 0.8327, 0.6653, 0.0007], ["Ga", 0.8396, 0.1615, 0.0011], ["N", 0.1627, 0.6613, 0.015], ["N", 0.3363, 0.0035, 0.0128], ["N", 0.1724, 0.1638, 0.0114], ["N", 0.3313, 0.4987, 0.0152], ["N", 0.5023, 0.8322, 0.0141], ["N", 0.5012, 0.3344, 0.0126], ["N", 0.6592, 0.6598, 0.0131], ["N", 0.8378, 0.9914, 0.0119], ["N", 0.6722, 0.1638, 0.0137], ["N", 0.8326, 0.4961, 0.0121], ["N", 0.0041, 0.8313, 0.0131], ["N", 0.0019, 0.3299, 0.0153], ["Ga", 0.1653, 0.6655, 0.0543], ["Ga", 0.3324, 0.0015, 0.0537], ["Ga", 0.1675, 0.1651, 0.0524], ["Ga", 0.3335, 0.4994, 0.0546], ["Ga", 0.5011, 0.8324, 0.0545], ["Ga", 0.4996, 0.3334, 0.0527], ["Ga", 0.6648, 0.6654, 0.0531], ["Ga", 0.8345, 0.9981, 0.0525], ["Ga", 0.6691, 0.1681, 0.0542], ["Ga", 0.8333, 0.4997, 0.0529], ["Ga", 0.0003, 0.8337, 0.0532], ["Ga", 0.0007, 0.3335, 0.0544], ["N", 0.0, 0.5, 0.0668], ["N", 0.1667, 0.8333, 0.0668], ["N", 0.0, 0.0, 0.0668], ["N", 0.1667, 0.3333, 0.0668], ["N", 0.3333, 0.6667, 0.0668], ["N", 0.3333, 0.1667, 0.0668], ["N", 0.5, 0.5, 0.0668], ["N", 0.6667, 0.8333, 0.0668], ["N", 0.5, 0.0, 0.0668], ["N", 0.6667, 0.3333, 0.0668], ["N", 0.8333, 0.6667, 0.0668], ["N", 0.8333, 0.1667, 0.0668], ["Ga", 0.0, 0.5, 0.1072], ["Ga", 0.1667, 0.8333, 0.1072], ["Ga", 0.0, 0.0, 0.1072], ["Ga", 0.1667, 0.3333, 0.1072], ["Ga", 0.3333, 0.6667, 0.1072], ["Ga", 0.3333, 0.1667, 0.1072], ["Ga", 0.5, 0.5, 0.1072], ["Ga", 0.6667, 0.8333, 0.1072], ["Ga", 0.5, 0.0, 0.1072], ["Ga", 0.6667, 0.3333, 0.1072], ["Ga", 0.8333, 0.6667, 0.1072], ["Ga", 0.8333, 0.1667, 0.1072], ["N", 0.1667, 0.6667, 0.1204], ["N", 0.3333, 1.0, 0.1204], ["N", 0.1667, 0.1667, 0.1204], ["N", 0.3333, 0.5, 0.1204], ["N", 0.5, 0.8333, 0.1204], ["N", 0.5, 0.3333, 0.1204], ["N", 0.6667, 0.6667, 0.1204], ["N", 0.8333, 1.0, 0.1204], ["N", 0.6667, 0.1667, 0.1204], ["N", 0.8333, 0.5, 0.1204], ["N", 0.0, 0.8333, 0.1204], ["N", 1.0, 0.3333, 0.1204], ["Ga", 0.1667, 0.6667, 0.1607], ["Ga", 0.3333, 1.0, 0.1607], ["Ga", 0.1667, 0.1667, 0.1607], ["Ga", 0.3333, 0.5, 0.1607], ["Ga", 0.5, 0.8333, 0.1607], ["Ga", 0.5, 0.3333, 0.1607], ["Ga", 0.6667, 0.6667, 0.1607], ["Ga", 0.8333, 1.0, 0.1607], ["Ga", 0.6667, 0.1667, 0.1607], ["Ga", 0.8333, 0.5, 0.1607], ["Ga", 0.0, 0.8333, 0.1607], ["Ga", 1.0, 0.3333, 0.1607], ["N", 0.0, 0.5, 0.1739], ["N", 0.1667, 0.8333, 0.1739], ["N", 0.0, 0.0, 0.1739], ["N", 0.1667, 0.3333, 0.1739], ["N", 0.3333, 0.6667, 0.1739], ["N", 0.3333, 0.1667, 0.1739], ["N", 0.5, 0.5, 0.1739], ["N", 0.6667, 0.8333, 0.1739], ["N", 0.5, 0.0, 0.1739], ["N", 0.6667, 0.3333, 0.1739], ["N", 0.8333, 0.6667, 0.1739], ["N", 0.8333, 0.1667, 0.1739], ["Ga", 0.0, 0.5, 0.2143], ["Ga", 0.1667, 0.8333, 0.2143], ["Ga", 0.0, 0.0, 0.2143], ["Ga", 0.1667, 0.3333, 0.2143], ["Ga", 0.3333, 0.6667, 0.2143], ["Ga", 0.3333, 0.1667, 0.2143], ["Ga", 0.5, 0.5, 0.2143], ["Ga", 0.6667, 0.8333, 0.2143], ["Ga", 0.5, 0.0, 0.2143], ["Ga", 0.6667, 0.3333, 0.2143], ["Ga", 0.8333, 0.6667, 0.2143], ["Ga", 0.8333, 0.1667, 0.2143], ["N", 0.1667, 0.6667, 0.2275], ["N", 0.3333, 1.0, 0.2275], ["N", 0.1667, 0.1667, 0.2275], ["N", 0.3333, 0.5, 0.2275], ["N", 0.5, 0.8333, 0.2275], ["N", 0.5, 0.3333, 0.2275], ["N", 0.6667, 0.6667, 0.2275], ["N", 0.8333, 1.0, 0.2275], ["N", 0.6667, 0.1667, 0.2275], ["N", 0.8333, 0.5, 0.2275], ["N", 0.0, 0.8333, 0.2275], ["N", 1.0, 0.3333, 0.2275], ["H", 0.3333, 1.0, 0.2486], ["H", 0.1667, 0.1667, 0.2486], ["H", 0.3333, 0.5, 0.2486], ["H", 0.5, 0.8333, 0.2486], ["H", 0.6667, 0.6667, 0.2486], ["H", 0.6667, 0.1667, 0.2486], ["H", 0.8333, 0.5, 0.2486], ["H", 0.0, 0.8333, 0.2486], ["H", 1.0, 0.3333, 0.2486], ["O", 0.0643, 0.0062, 0.9605], ["O", 0.8927, 0.1819, 0.9654], ["B", 0.0773, 0.9651, 0.9352], ["O", 0.5101, 0.4976, 0.6162], ["O", 0.8653, 0.9138, 0.7534], ["O", 0.0881, 0.33, 0.7994], ["B", 0.8982, 0.9166, 0.7258], ["O", 0.1183, 0.0557, 0.913], ["O", 0.6624, 0.6555, 0.9287], ["B", 0.5537, 0.1286, 0.8441], ["O", 0.6309, 0.8367, 0.9624], ["O", 0.6138, 0.3238, 0.669], ["Si", 0.7311, 0.4098, 0.6456], ["O", 0.3438, 0.8263, 0.73], ["O", 0.0481, 0.8286, 0.9295], ["O", 0.617, 0.8507, 0.6988], ["O", 0.6904, 0.2727, 0.7531], ["Si", 0.8855, 0.2644, 0.8964], ["O", 0.1883, 0.5696, 0.8292], ["O", 0.2701, 0.3459, 0.6221], ["O", 0.6648, 0.707, 0.6507], ["B", 0.4704, 0.5921, 0.7439], ["O", 0.8031, 0.3422, 0.9055], ["O", 0.9712, 0.617, 0.7543], ["Si", 0.3297, 0.1705, 0.7193], ["B", 0.7887, 0.8476, 0.8105], ["O", 0.7738, 0.1836, 0.7189], ["B", 0.1177, 0.0715, 0.8852], ["O", 0.4479, 0.7054, 0.6477], ["Si", 0.286, 0.666, 0.7211], ["O", 0.3488, 0.5961, 0.7419], ["O", 0.5543, 0.3121, 0.9208], ["O", 0.5388, 0.2683, 0.7941], ["O", 0.0045, 0.3049, 0.9197], ["O", 0.9831, 0.706, 0.7983], ["B", 0.6912, 0.9683, 0.683], ["B", 0.3055, 0.4485, 0.9502], ["O", 0.8594, 0.3852, 0.6535], ["B", 0.9394, 0.0032, 0.7745], ["Si", 0.7174, 0.4213, 0.9126], ["O", 0.7646, 0.1052, 0.892], ["O", 0.2641, 0.3187, 0.7731], ["Si", 0.6037, 0.9001, 0.8389], ["O", 0.108, 0.1069, 0.6513], ["O", 0.4848, 0.7508, 0.9164], ["O", 0.4998, 0.0017, 0.6156], ["O", 0.4238, 0.4773, 0.963], ["O", 0.5778, 0.6528, 0.7256], ["B", 0.5213, 0.2595, 0.948], ["B", 0.6642, 0.7698, 0.7115], ["Si", 0.1128, 0.2427, 0.6361], ["O", 0.3588, 0.4925, 0.8079], ["O", 0.6073, 0.0478, 0.8355], ["O", 0.1191, 0.5787, 0.7236], ["O", 0.2627, 0.892, 0.8973], ["O", 0.8179, 0.7186, 0.9663], ["O", 0.7786, 0.1332, 0.6173], ["B", 0.7818, 0.2965, 0.7323], ["B", 0.046, 0.7168, 0.7737], ["O", 0.0113, 0.2313, 0.7145], ["O", 0.6793, 0.8947, 0.8671], ["O", 0.6234, 0.9873, 0.6615], ["Si", 0.636, 0.0096, 0.6286], ["O", 0.3142, 0.6623, 0.966], ["O", 0.9153, 0.9513, 0.8005], ["Si", 0.2849, 0.7018, 0.8489], ["B", 0.992, 0.5432, 0.7341], ["O", 0.2263, 0.2346, 0.717], ["O", 0.442, 0.0382, 0.7647], ["O", 0.2771, 0.6369, 0.8797], ["O", 0.667, 0.3475, 0.616], ["Si", 0.6328, 0.7853, 0.9317], ["O", 0.4834, 0.523, 0.766], ["O", 0.0894, 0.6185, 0.6564], ["O", 0.1726, 0.0194, 0.8659], ["O", 0.6852, 0.8801, 0.8135], ["O", 0.7797, 0.5746, 0.6482], ["O", 0.8291, 0.0617, 0.6873], ["Si", 0.3245, 0.6378, 0.911], ["Si", 0.0088, 0.3269, 0.9523], ["Si", 0.2773, 0.9554, 0.8665], ["Si", 0.0209, 0.4585, 0.6442], ["O", 0.2535, 0.0076, 0.7285], ["O", 0.399, 0.1865, 0.6894], ["B", 0.1278, 0.2613, 0.781], ["O", 0.2106, 0.6879, 0.9267], ["Si", 0.849, 0.6324, 0.8184], ["O", 0.3288, 0.8267, 0.6622], ["Si", 0.2051, 0.4358, 0.8217], ["O", 0.4199, 0.3558, 0.6572], ["O", 0.4448, 0.7732, 0.839], ["O", 0.9801, 0.3093, 0.8682], ["O", 0.0518, 0.1421, 0.876], ["O", 0.7531, 0.5183, 0.8845], ["B", 0.4792, 0.291, 0.6715], ["O", 0.7867, 0.5343, 0.9375], ["O", 0.818, 0.7399, 0.6131], ["O", 0.236, 0.8183, 0.8473], ["O", 0.006, 0.4635, 0.9633], ["O", 0.6273, 0.269, 0.8383], ["B", 0.637, 0.3379, 0.8142], ["O", 0.1905, 0.3416, 0.8484], ["B", 0.3703, 0.4452, 0.7825], ["O", 0.0321, 0.1916, 0.6065], ["O", 0.0051, 0.644, 0.892], ["O", 0.6337, 0.2774, 0.9634], ["B", 0.5806, 0.7494, 0.6395], ["O", 0.4336, 0.0769, 0.8594], ["Si", 0.5311, 0.209, 0.7633], ["O", 0.7671, 0.7203, 0.8179], ["B", 0.1243, 0.0009, 0.6385], ["O", 0.3342, 0.6527, 0.6904], ["B", 0.8866, 0.6009, 0.8753], ["O", 0.0195, 0.0182, 0.7151], ["O", 0.8033, 0.8109, 0.7097], ["B", 0.247, 0.7239, 0.9556], ["O", 0.1782, 0.8266, 0.7696], ["O", 0.1714, 0.3555, 0.9629], ["B", 0.7541, 0.6718, 0.6368], ["B", 0.3719, 0.7321, 0.6672], ["O", 0.0481, 0.4729, 0.6116], ["O", 0.0763, 0.3477, 0.6535], ["B", 0.4061, 0.4035, 0.6323], ["O", 0.754, 0.9099, 0.9132], ["B", 0.0848, 0.1608, 0.7157], ["O", 0.219, 0.8187, 0.9657], ["O", 0.3882, 0.1934, 0.9584], ["O", 0.1331, 0.8988, 0.6536], ["O", 0.4513, 0.2579, 0.7419], ["Si", 0.1831, 0.7833, 0.6461], ["Si", 0.1225, 0.7654, 0.9108], ["B", 0.8744, 0.1649, 0.7067], ["O", 0.6354, 0.8557, 0.6183], ["O", 0.2012, 0.7825, 0.6133], ["B", 0.7349, 0.9709, 0.8906], ["O", 0.8806, 0.4257, 0.724], ["O", 0.9135, 0.6452, 0.8489], ["O", 0.0355, 0.1382, 0.7688], ["O", 0.2917, 0.4903, 0.9239], ["Si", 0.3031, 0.9227, 0.7483], ["B", 0.0747, 0.2638, 0.8642], ["O", 0.7392, 0.4729, 0.8103], ["O", 0.1336, 0.002, 0.61], ["B", 0.7568, 0.6369, 0.944]]}, "structure_after_r2scan": {"lattice_angstrom": [[9.567, 5.524, 0.0], [-9.567, 5.524, 0.0], [0.0, 0.0, 48.475]], "sites_fractional": [["Ga", 0.0032, 0.4973, 0.5771], ["Ga", 0.1675, 0.8375, 0.581], ["Ga", 0.0162, 0.011, 0.5814], ["Ga", 0.1526, 0.3239, 0.5781], ["Ga", 0.3236, 0.6691, 0.5752], ["Ga", 0.3278, 0.1619, 0.5748], ["Ga", 0.4968, 0.4989, 0.5791], ["Ga", 0.6679, 0.8308, 0.5794], ["Ga", 0.5007, 0.0026, 0.579], ["Ga", 0.6696, 0.3338, 0.5794], ["Ga", 0.835, 0.6736, 0.5789], ["Ga", 0.833, 0.1625, 0.58], ["N", 0.1613, 0.6673, 0.5634], ["N", 0.3346, 0.9991, 0.5656], ["N", 0.1711, 0.1704, 0.563], ["N", 0.3256, 0.4981, 0.5676], ["N", 0.4992, 0.8317, 0.5663], ["N", 0.4986, 0.3317, 0.5665], ["N", 0.6621, 0.6643, 0.5655], ["N", 0.8368, 0.9952, 0.5672], ["N", 0.6674, 0.1675, 0.5653], ["N", 0.836, 0.5045, 0.5668], ["N", 0.003, 0.8365, 0.5658], ["N", 0.9912, 0.3262, 0.5637], ["Ga", 0.1651, 0.667, 0.5242], ["Ga", 0.3332, 0.9986, 0.5251], ["Ga", 0.1661, 0.1664, 0.5239], ["Ga", 0.3319, 0.4989, 0.5257], ["Ga", 0.5009, 0.8339, 0.5253], ["Ga", 0.5005, 0.3332, 0.5254], ["Ga", 0.6666, 0.6671, 0.5254], ["Ga", 0.8349, 0.9998, 0.5264], ["Ga", 0.6676, 0.1672, 0.5256], ["Ga", 0.8341, 0.5012, 0.5259], ["Ga", 0.0011, 0.8343, 0.526], ["Ga", 0.9981, 0.3318, 0.5246], ["N", 0.0, 0.5, 0.512], ["N", 0.1667, 0.8333, 0.512], ["N", 0.0, 0.0, 0.512], ["N", 0.1667, 0.3333, 0.512], ["N", 0.3333, 0.6667, 0.512], ["N", 0.3333, 0.1667, 0.512], ["N", 0.5, 0.5, 0.512], ["N", 0.6667, 0.8333, 0.512], ["N", 0.5, 0.0, 0.512], ["N", 0.6667, 0.3333, 0.512], ["N", 0.8333, 0.6667, 0.512], ["N", 0.8333, 0.1667, 0.512], ["Ga", 0.0, 0.5, 0.4717], ["Ga", 0.1667, 0.8333, 0.4717], ["Ga", 0.0, 0.0, 0.4717], ["Ga", 0.1667, 0.3333, 0.4717], ["Ga", 0.3333, 0.6667, 0.4717], ["Ga", 0.3333, 0.1667, 0.4717], ["Ga", 0.5, 0.5, 0.4717], ["Ga", 0.6667, 0.8333, 0.4717], ["Ga", 0.5, 0.0, 0.4717], ["Ga", 0.6667, 0.3333, 0.4717], ["Ga", 0.8333, 0.6667, 0.4717], ["Ga", 0.8333, 0.1667, 0.4717], ["N", 0.1667, 0.6667, 0.4584], ["N", 0.3333, 1.0, 0.4584], ["N", 0.1667, 0.1667, 0.4584], ["N", 0.3333, 0.5, 0.4584], ["N", 0.5, 0.8333, 0.4584], ["N", 0.5, 0.3333, 0.4584], ["N", 0.6667, 0.6667, 0.4584], ["N", 0.8333, 1.0, 0.4584], ["N", 0.6667, 0.1667, 0.4584], ["N", 0.8333, 0.5, 0.4584], ["N", 0.0, 0.8333, 0.4584], ["N", 1.0, 0.3333, 0.4584], ["Ga", 0.1667, 0.6667, 0.4181], ["Ga", 0.3333, 1.0, 0.4181], ["Ga", 0.1667, 0.1667, 0.4181], ["Ga", 0.3333, 0.5, 0.4181], ["Ga", 0.5, 0.8333, 0.4181], ["Ga", 0.5, 0.3333, 0.4181], ["Ga", 0.6667, 0.6667, 0.4181], ["Ga", 0.8333, 1.0, 0.4181], ["Ga", 0.6667, 0.1667, 0.4181], ["Ga", 0.8333, 0.5, 0.4181], ["Ga", 0.0, 0.8333, 0.4181], ["Ga", 1.0, 0.3333, 0.4181], ["N", 0.0, 0.5, 0.4049], ["N", 0.1667, 0.8333, 0.4049], ["N", 0.0, 0.0, 0.4049], ["N", 0.1667, 0.3333, 0.4049], ["N", 0.3333, 0.6667, 0.4049], ["N", 0.3333, 0.1667, 0.4049], ["N", 0.5, 0.5, 0.4049], ["N", 0.6667, 0.8333, 0.4049], ["N", 0.5, 0.0, 0.4049], ["N", 0.6667, 0.3333, 0.4049], ["N", 0.8333, 0.6667, 0.4049], ["N", 0.8333, 0.1667, 0.4049], ["Ga", 0.0, 0.5, 0.3645], ["Ga", 0.1667, 0.8333, 0.3645], ["Ga", 0.0, 0.0, 0.3645], ["Ga", 0.1667, 0.3333, 0.3645], ["Ga", 0.3333, 0.6667, 0.3645], ["Ga", 0.3333, 0.1667, 0.3645], ["Ga", 0.5, 0.5, 0.3645], ["Ga", 0.6667, 0.8333, 0.3645], ["Ga", 0.5, 0.0, 0.3645], ["Ga", 0.6667, 0.3333, 0.3645], ["Ga", 0.8333, 0.6667, 0.3645], ["Ga", 0.8333, 0.1667, 0.3645], ["N", 0.1667, 0.6667, 0.3513], ["N", 0.3333, 1.0, 0.3513], ["N", 0.1667, 0.1667, 0.3513], ["N", 0.3333, 0.5, 0.3513], ["N", 0.5, 0.8333, 0.3513], ["N", 0.5, 0.3333, 0.3513], ["N", 0.6667, 0.6667, 0.3513], ["N", 0.8333, 1.0, 0.3513], ["N", 0.6667, 0.1667, 0.3513], ["N", 0.8333, 0.5, 0.3513], ["N", 0.0, 0.8333, 0.3513], ["N", 1.0, 0.3333, 0.3513], ["H", 0.3333, 1.0, 0.3303], ["H", 0.1667, 0.1667, 0.3303], ["H", 0.3333, 0.5, 0.3303], ["H", 0.5, 0.8333, 0.3303], ["H", 0.6667, 0.6667, 0.3303], ["H", 0.6667, 0.1667, 0.3303], ["H", 0.8333, 0.5, 0.3303], ["H", 0.0, 0.8333, 0.3303], ["H", 1.0, 0.3333, 0.3303], ["Ga", 0.0003, 0.4983, 0.0006], ["Ga", 0.1691, 0.833, 0.002], ["Ga", 0.0063, 0.999, 0.9964], ["Ga", 0.1684, 0.3347, 0.0022], ["Ga", 0.3315, 0.6686, 0.0032], ["Ga", 0.3425, 0.174, 0.9954], ["Ga", 0.4897, 0.4994, 0.9989], ["Ga", 0.6687, 0.8323, 0.9982], ["Ga", 0.5034, 0.0011, 0.0059], ["Ga", 0.6654, 0.3327, 0.9993], ["Ga", 0.8319, 0.6711, 0.0006], ["Ga", 0.8401, 0.1654, 0.0008], ["N", 0.1629, 0.6647, 0.0152], ["N", 0.3374, 0.0065, 0.0126], ["N", 0.1733, 0.1681, 0.0113], ["N", 0.3304, 0.5021, 0.0148], ["N", 0.502, 0.8343, 0.0143], ["N", 0.5009, 0.3383, 0.0125], ["N", 0.658, 0.6631, 0.0131], ["N", 0.8383, 0.9959, 0.012], ["N", 0.6724, 0.1677, 0.0133], ["N", 0.8325, 0.5015, 0.0119], ["N", 0.0038, 0.8355, 0.0132], ["N", 0.0025, 0.3339, 0.0151], ["Ga", 0.1654, 0.6658, 0.0544], ["Ga", 0.3328, 0.0019, 0.0536], ["Ga", 0.1677, 0.166, 0.0523], ["Ga", 0.3334, 0.4998, 0.0543], ["Ga", 0.501, 0.8326, 0.0544], ["Ga", 0.4994, 0.3342, 0.0527], ["Ga", 0.6643, 0.6657, 0.0531], ["Ga", 0.8346, 0.9987, 0.0525], ["Ga", 0.6691, 0.1684, 0.054], ["Ga", 0.8333, 0.5006, 0.0529], ["Ga", 0.0001, 0.8343, 0.0533], ["Ga", 0.0009, 0.3339, 0.0543], ["N", 0.0, 0.5, 0.0668], ["N", 0.1667, 0.8333, 0.0668], ["N", 0.0, 0.0, 0.0668], ["N", 0.1667, 0.3333, 0.0668], ["N", 0.3333, 0.6667, 0.0668], ["N", 0.3333, 0.1667, 0.0668], ["N", 0.5, 0.5, 0.0668], ["N", 0.6667, 0.8333, 0.0668], ["N", 0.5, 0.0, 0.0668], ["N", 0.6667, 0.3333, 0.0668], ["N", 0.8333, 0.6667, 0.0668], ["N", 0.8333, 0.1667, 0.0668], ["Ga", 0.0, 0.5, 0.1072], ["Ga", 0.1667, 0.8333, 0.1072], ["Ga", 0.0, 0.0, 0.1072], ["Ga", 0.1667, 0.3333, 0.1072], ["Ga", 0.3333, 0.6667, 0.1072], ["Ga", 0.3333, 0.1667, 0.1072], ["Ga", 0.5, 0.5, 0.1072], ["Ga", 0.6667, 0.8333, 0.1072], ["Ga", 0.5, 0.0, 0.1072], ["Ga", 0.6667, 0.3333, 0.1072], ["Ga", 0.8333, 0.6667, 0.1072], ["Ga", 0.8333, 0.1667, 0.1072], ["N", 0.1667, 0.6667, 0.1204], ["N", 0.3333, 1.0, 0.1204], ["N", 0.1667, 0.1667, 0.1204], ["N", 0.3333, 0.5, 0.1204], ["N", 0.5, 0.8333, 0.1204], ["N", 0.5, 0.3333, 0.1204], ["N", 0.6667, 0.6667, 0.1204], ["N", 0.8333, 1.0, 0.1204], ["N", 0.6667, 0.1667, 0.1204], ["N", 0.8333, 0.5, 0.1204], ["N", 0.0, 0.8333, 0.1204], ["N", 1.0, 0.3333, 0.1204], ["Ga", 0.1667, 0.6667, 0.1607], ["Ga", 0.3333, 1.0, 0.1607], ["Ga", 0.1667, 0.1667, 0.1607], ["Ga", 0.3333, 0.5, 0.1607], ["Ga", 0.5, 0.8333, 0.1607], ["Ga", 0.5, 0.3333, 0.1607], ["Ga", 0.6667, 0.6667, 0.1607], ["Ga", 0.8333, 1.0, 0.1607], ["Ga", 0.6667, 0.1667, 0.1607], ["Ga", 0.8333, 0.5, 0.1607], ["Ga", 0.0, 0.8333, 0.1607], ["Ga", 1.0, 0.3333, 0.1607], ["N", 0.0, 0.5, 0.1739], ["N", 0.1667, 0.8333, 0.1739], ["N", 0.0, 0.0, 0.1739], ["N", 0.1667, 0.3333, 0.1739], ["N", 0.3333, 0.6667, 0.1739], ["N", 0.3333, 0.1667, 0.1739], ["N", 0.5, 0.5, 0.1739], ["N", 0.6667, 0.8333, 0.1739], ["N", 0.5, 0.0, 0.1739], ["N", 0.6667, 0.3333, 0.1739], ["N", 0.8333, 0.6667, 0.1739], ["N", 0.8333, 0.1667, 0.1739], ["Ga", 0.0, 0.5, 0.2143], ["Ga", 0.1667, 0.8333, 0.2143], ["Ga", 0.0, 0.0, 0.2143], ["Ga", 0.1667, 0.3333, 0.2143], ["Ga", 0.3333, 0.6667, 0.2143], ["Ga", 0.3333, 0.1667, 0.2143], ["Ga", 0.5, 0.5, 0.2143], ["Ga", 0.6667, 0.8333, 0.2143], ["Ga", 0.5, 0.0, 0.2143], ["Ga", 0.6667, 0.3333, 0.2143], ["Ga", 0.8333, 0.6667, 0.2143], ["Ga", 0.8333, 0.1667, 0.2143], ["N", 0.1667, 0.6667, 0.2275], ["N", 0.3333, 1.0, 0.2275], ["N", 0.1667, 0.1667, 0.2275], ["N", 0.3333, 0.5, 0.2275], ["N", 0.5, 0.8333, 0.2275], ["N", 0.5, 0.3333, 0.2275], ["N", 0.6667, 0.6667, 0.2275], ["N", 0.8333, 1.0, 0.2275], ["N", 0.6667, 0.1667, 0.2275], ["N", 0.8333, 0.5, 0.2275], ["N", 0.0, 0.8333, 0.2275], ["N", 1.0, 0.3333, 0.2275], ["H", 0.3333, 1.0, 0.2486], ["H", 0.1667, 0.1667, 0.2486], ["H", 0.3333, 0.5, 0.2486], ["H", 0.5, 0.8333, 0.2486], ["H", 0.6667, 0.6667, 0.2486], ["H", 0.6667, 0.1667, 0.2486], ["H", 0.8333, 0.5, 0.2486], ["H", 0.0, 0.8333, 0.2486], ["H", 1.0, 0.3333, 0.2486], ["O", 0.0641, 0.0239, 0.9605], ["O", 0.8965, 0.1917, 0.9653], ["B", 0.0734, 0.9835, 0.9349], ["O", 0.5222, 0.5113, 0.6167], ["O", 0.8917, 0.9445, 0.7546], ["O", 0.1122, 0.3528, 0.7991], ["B", 0.9263, 0.9425, 0.7272], ["O", 0.1072, 0.0737, 0.9128], ["O", 0.6748, 0.6929, 0.9278], ["B", 0.5475, 0.1583, 0.8454], ["O", 0.6311, 0.8583, 0.963], ["O", 0.6337, 0.3164, 0.6694], ["Si", 0.747, 0.4068, 0.6456], ["O", 0.3722, 0.8604, 0.7359], ["O", 0.0456, 0.8477, 0.929], ["O", 0.642, 0.8724, 0.7021], ["O", 0.7129, 0.2951, 0.76], ["Si", 0.8883, 0.2914, 0.8964], ["O", 0.1921, 0.5906, 0.8288], ["O", 0.2926, 0.3325, 0.6233], ["O", 0.6873, 0.7118, 0.6524], ["B", 0.5057, 0.6271, 0.7495], ["O", 0.8142, 0.3748, 0.9071], ["O", 0.9975, 0.6211, 0.7647], ["Si", 0.3553, 0.1957, 0.7217], ["B", 0.7918, 0.8875, 0.8111], ["O", 0.7954, 0.1929, 0.7282], ["B", 0.1077, 0.088, 0.8849], ["O", 0.4682, 0.702, 0.6538], ["Si", 0.3171, 0.7, 0.7273], ["O", 0.3868, 0.6362, 0.7478], ["O", 0.5576, 0.3306, 0.9211], ["O", 0.5533, 0.3126, 0.7963], ["O", 0.0043, 0.3171, 0.9195], ["O", 0.9914, 0.7498, 0.8018], ["B", 0.7118, 0.9877, 0.6854], ["B", 0.3089, 0.4637, 0.9495], ["O", 0.8798, 0.3863, 0.6519], ["B", 0.9635, 0.0337, 0.7759], ["Si", 0.7199, 0.4451, 0.9134], ["O", 0.7609, 0.1375, 0.8902], ["O", 0.3015, 0.3461, 0.7771], ["Si", 0.5997, 0.9325, 0.8389], ["O", 0.1211, 0.0984, 0.6507], ["O", 0.4839, 0.7725, 0.917], ["O", 0.5124, 0.0039, 0.6165], ["O", 0.428, 0.493, 0.9622], ["O", 0.6132, 0.6843, 0.7312], ["B", 0.525, 0.2731, 0.948], ["B", 0.6926, 0.7955, 0.715], ["Si", 0.1325, 0.2384, 0.636], ["O", 0.3764, 0.5216, 0.8114], ["O", 0.6014, 0.0793, 0.8359], ["O", 0.151, 0.6117, 0.7309], ["O", 0.2623, 0.913, 0.8977], ["O", 0.8169, 0.7408, 0.9675], ["O", 0.7886, 0.1241, 0.6165], ["B", 0.8098, 0.3093, 0.7412], ["B", 0.0629, 0.7421, 0.7796], ["O", 0.0323, 0.2503, 0.7185], ["O", 0.6654, 0.9201, 0.8679], ["O", 0.6448, 0.9918, 0.6621], ["Si", 0.6462, 0.0052, 0.6291], ["O", 0.3129, 0.6753, 0.9658], ["O", 0.92, 0.9922, 0.802], ["Si", 0.2855, 0.7245, 0.8485], ["B", 0.0251, 0.5577, 0.7434], ["O", 0.2521, 0.2606, 0.7194], ["O", 0.4556, 0.0706, 0.7708], ["O", 0.2838, 0.6599, 0.8791], ["O", 0.6771, 0.3458, 0.6163], ["Si", 0.6347, 0.8151, 0.9317], ["O", 0.5164, 0.5561, 0.7715], ["O", 0.1141, 0.6169, 0.6552], ["O", 0.1599, 0.0311, 0.8662], ["O", 0.6898, 0.9217, 0.8141], ["O", 0.7923, 0.5704, 0.6488], ["O", 0.8438, 0.0929, 0.6906], ["Si", 0.3263, 0.6564, 0.9106], ["Si", 0.0109, 0.3368, 0.9521], ["Si", 0.2701, 0.9741, 0.8667], ["Si", 0.0418, 0.4566, 0.643], ["O", 0.2759, 0.0353, 0.7325], ["O", 0.4192, 0.2022, 0.6916], ["B", 0.1622, 0.2853, 0.7828], ["O", 0.2103, 0.7033, 0.9261], ["Si", 0.8533, 0.6753, 0.8211], ["O", 0.3493, 0.8309, 0.662], ["Si", 0.2174, 0.4603, 0.8228], ["O", 0.4569, 0.3731, 0.6582], ["O", 0.4426, 0.8032, 0.8371], ["O", 0.9849, 0.3383, 0.8685], ["O", 0.0465, 0.1621, 0.8752], ["O", 0.7535, 0.5428, 0.8855], ["B", 0.5042, 0.2986, 0.6729], ["O", 0.7826, 0.5575, 0.9386], ["O", 0.8325, 0.737, 0.6138], ["O", 0.2301, 0.8361, 0.8478], ["O", 0.0076, 0.4728, 0.9633], ["O", 0.6232, 0.3007, 0.8415], ["B", 0.6445, 0.3765, 0.8178], ["O", 0.1959, 0.3669, 0.8499], ["B", 0.4001, 0.4752, 0.787], ["O", 0.0481, 0.1901, 0.6069], ["O", 0.0053, 0.6638, 0.8926], ["O", 0.6389, 0.2922, 0.963], ["B", 0.5952, 0.747, 0.6422], ["O", 0.4233, 0.1012, 0.8595], ["Si", 0.5513, 0.2405, 0.7673], ["O", 0.7673, 0.758, 0.8175], ["B", 0.1401, 0.996, 0.6374], ["O", 0.3575, 0.682, 0.6962], ["B", 0.8864, 0.6334, 0.8769], ["O", 0.0467, 0.0427, 0.716], ["O", 0.8312, 0.8364, 0.7113], ["B", 0.2411, 0.7321, 0.9555], ["O", 0.1919, 0.8537, 0.7735], ["O", 0.1751, 0.368, 0.9622], ["B", 0.7698, 0.6709, 0.6376], ["B", 0.3934, 0.7418, 0.671], ["O", 0.0692, 0.4732, 0.6103], ["O", 0.0983, 0.3474, 0.6526], ["B", 0.4287, 0.4086, 0.6333], ["O", 0.7481, 0.9471, 0.9138], ["B", 0.1104, 0.1849, 0.7183], ["O", 0.2036, 0.8199, 0.9655], ["O", 0.3917, 0.2028, 0.9584], ["O", 0.1487, 0.8923, 0.6517], ["O", 0.4827, 0.2866, 0.7429], ["Si", 0.2057, 0.7817, 0.645], ["Si", 0.1233, 0.785, 0.9113], ["B", 0.8929, 0.1829, 0.7124], ["O", 0.6351, 0.8457, 0.6196], ["O", 0.2268, 0.783, 0.612], ["B", 0.7265, 0.0016, 0.8905], ["O", 0.9223, 0.433, 0.7337], ["O", 0.912, 0.6992, 0.8523], ["O", 0.0787, 0.1596, 0.7706], ["O", 0.2947, 0.5087, 0.9233], ["Si", 0.3224, 0.9523, 0.7535], ["B", 0.0758, 0.2882, 0.8646], ["O", 0.7495, 0.5115, 0.8154], ["O", 0.1509, 0.002, 0.6087], ["B", 0.7594, 0.6655, 0.9443]]}, "definitions": "The barrier for holes is the channel's valence edge less the insulator's, and that for electrons is the insulator's conduction edge less the channel's. By our own rule, the glass's valence edge passes over one filled level for every 20 anions, which in oxides usually puts it 0.2 to 0.7 eV under the highest, and with nitrogen can put it further. Its conduction edge passes over up to as many empty levels that are spread over fewer than ten atoms.", "run_times": ["r²SCAN and HSE06 on the channel's crystal (4 atoms): 11 s on 16 vCPUs (Intel Xeon).", "melt, quench and vibrations of the glass with PET-MAD, 6 runs (127 atoms): 986 to 2,256 s each on 4 vCPUs (AMD EPYC, Intel Xeon).", "r²SCAN relaxation of the glass in the DFT code, 6 runs (127 atoms): 187 to 671 s each on 16 vCPUs (AMD EPYC).", "levels of the glass in the DFT code, once with HSE06 and twice with dielectric-dependent PBE0, 6 runs (127 atoms): 265 to 367 s each on 16 vCPUs (AMD EPYC, Intel Xeon).", "melt and quench of the insulator on the channel with PET-MAD, 10 runs (312 atoms): 804 to 2,173 s each on 16 vCPUs (AMD EPYC, Intel Xeon).", "r²SCAN relaxation of the stack in the DFT code, 10 runs (402 atoms): 399 to 2,012 s each on 16 vCPUs (AMD EPYC, Intel Xeon)."]}